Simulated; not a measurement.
{"formula": "VOCl", "space_group": "Pmmn", "property": "lattice thermal conductivity", "of": {"temperature_K": 600}, "method": {"name": "the phonons' Boltzmann equation with three-phonon, four-phonon and isotope scattering but none by spins, and wave-like tunnelling between branches, on forces from r²SCAN+U+rVV10", "program": "The DFT code, phono3py 4.13 and FourPhonon 1.3, with our own scripts for the force constants", "known_error": "In our test of r²SCAN+rVV10 near 300 K on 14 crystals of layers or chains, and none of molecules, it was typically a factor of 1.4 from the measured value, and mostly too high. None of those was a metal or a magnet, or held hydrogen."}, "notes": ["The conductivity is a mean over directions, for the perfect lattice as it is at 0 K, whether or not that survives to this temperature.", "The force constants were fitted to the forces in 76 randomly displaced supercells, with Born charges found by perturbation theory with PBEsol+U, on the crystal as relaxed in that, with a U of 2.4 eV on V.", "Across weak bonds the value is the least sure: in three layered crystals, other random supercells moved it by 11 to 24%, and the ratio of the best direction to the worst by up to 37%.", "The strongest bonds set the cubic forces' share, which says little of a loosely held atom.", "The carriers' medians are weighted by the heat that each mode carries, and that of the free path needn't be the product of the other two. These medians follow whichever modes still carry the heat, so more scattering can raise them.", "The carriers' speed along a direction is only its part that way, and the figures that name no direction are of the mean.", "Branches are counted from the lowest at each wavevector.", "The phonons' mesh has 1,995 wavevectors, and a listed mode's share of the heat is that of all its equivalent wavevectors together. The modes nearest Γ also stand for the longer waves that the mesh misses, so their shares, and those of the lowest frequencies, depend on the mesh. The four-phonon rates are sampled at random, so the lifetime and share of a mode that is scattered mostly that way can be far off.", "Tunnelling between branches is in the conductivity, and is left out of the shares of the heat and of the medians.", "The heat capacity and the diffusivity too are the vibrations' alone.", "Wavevectors q are in the reciprocal axes of the conventional cell.", "The remaining notes are on the crystal's structure and ground state.", "In our tests on oxides, the gap in r²SCAN with a U missed measured ones by 0.5 eV on average, and was about as often too wide as too narrow.", "r²SCAN+U+rVV10 can choose the wrong magnetic order, or give one to a crystal that really has none."], "caution": "Some of these results are doubtful; see the notes after them.", "values": {"conductivity_W_per_m_K": 6.8, "conductivity_by_axis_W_per_m_K": {"a": 10, "b": 9.4, "c": 0.87}, "isotopically_pure_conductivity_W_per_m_K": 6.8, "conductivity_in_100_nm_grains_W_per_m_K": 4.8, "conductivity_by_axis_within_one_100_nm_grain_W_per_m_K": {"a": 7.3, "b": 6.6, "c": 0.53}, "frequency_below_which_heat_is_carried_in_100_nm_grains_cm-1": {"50%": 134, "90%": 444}, "percent_of_heat_by_the_lowest_three_branches_in_100_nm_grains": 50, "lattice_thermal_diffusivity_mm2_per_s": 2.8, "isochoric_heat_capacity_MJ_per_m3_K": 2.39, "heat_carriers": {"median_free_path_nm": 13, "median_speed_km_per_s": 3.4, "median_lifetime_ps": 4.2, "percent_of_heat_capacity_that_carries_half_the_heat": 2.0}, "heat_carriers_along_the_best_direction": {"median_speed_km_per_s": 3.0, "median_lifetime_ps": 3.5, "percent_of_heat_capacity_that_carries_half_the_heat": 1.4}, "heat_carriers_along_the_worst_direction": {"median_speed_km_per_s": 1.6, "median_lifetime_ps": 31, "percent_of_heat_capacity_that_carries_half_the_heat": 0.07}, "frequency_below_which_heat_is_carried_cm-1": {"50%": 75, "90%": 388}, "percent_of_heat_by_frequency_cm-1": {"0 to 100": 56, "100 to 200": 23, "200 to 300": 6, "300 to 400": 5, "400 to 500": 4, "500 to 600": 2, "over 600": 3}, "percent_of_heat_by_branch": {"1": 12, "2": 27, "3": 25, "4": 7, "5": 6, "6": 3, "7 to 18": 20}, "modes_that_carry_the_most_heat": [{"branch": 2, "at": "q = (0, 1/15, 0)", "equivalent_wavevectors": 2, "frequency_cm-1": 25, "speed_km_per_s": 4.2, "lifetime_ps": 250, "percent_of_heat": 5.5}, {"branch": 2, "at": "q = (1/19, 0, 0)", "equivalent_wavevectors": 2, "frequency_cm-1": 22, "speed_km_per_s": 4.1, "lifetime_ps": 200, "percent_of_heat": 3.7}, {"branch": 2, "at": "q = (1/19, 0, 1/7)", "equivalent_wavevectors": 4, "frequency_cm-1": 25, "speed_km_per_s": 3.8, "lifetime_ps": 85, "percent_of_heat": 2.5}, {"branch": 2, "at": "q = (0, 1/15, 1/7)", "equivalent_wavevectors": 4, "frequency_cm-1": 28, "speed_km_per_s": 3.8, "lifetime_ps": 65, "percent_of_heat": 2.0}, {"branch": 3, "at": "q = (1/19, 0, 0)", "equivalent_wavevectors": 2, "frequency_cm-1": 33, "speed_km_per_s": 6.2, "lifetime_ps": 47, "percent_of_heat": 2.0}, {"branch": 3, "at": "q = (1/19, 1/15, 1/7)", "equivalent_wavevectors": 8, "frequency_cm-1": 54, "speed_km_per_s": 5.6, "lifetime_ps": 15, "percent_of_heat": 1.8}, {"branch": 3, "at": "q = (1/19, 0, 1/7)", "equivalent_wavevectors": 4, "frequency_cm-1": 37, "speed_km_per_s": 5.7, "lifetime_ps": 25, "percent_of_heat": 1.7}, {"branch": 3, "at": "q = (1/19, 1/15, 0)", "equivalent_wavevectors": 4, "frequency_cm-1": 52, "speed_km_per_s": 5.8, "lifetime_ps": 22, "percent_of_heat": 1.5}], "heat_capacity_weighted_anharmonic_linewidth_percent_of_frequency": 3.8, "that_linewidth_without_four_phonon_scattering_percent": 1.9, "cubic_forces_at_classical_thermal_displacements_percent_of_harmonic": 23, "four_phonon_percent_of_heat_carrying_phonons_scattering": 26, "tunnelling_percent_of_conductivity": 3}, "structure": {"origin_choice": 2, "cell": {"a": 3.31, "b": 3.753, "c": 7.917}, "sites": [["V", "2a", 0.25, 0.25, 0.1166], ["O", "2b", 0.25, 0.75, 0.0457], ["Cl", "2b", 0.25, 0.75, 0.6687]], "relaxed_in": "r²SCAN+U+rVV10 (U = 1 eV on V)", "starting_structure": "a measured one from the Crystallography Open Database"}, "ground_state": {"method": "r²SCAN+U+rVV10", "program": "dft", "energy_above_hull_meV_per_atom": 0, "magnetic_order": "antiferromagnetic"}, "notes_on_the_results": {"notes": ["The forces are those of the antiferromagnetic state that was calculated, at 0 K. Its spins or orbitals then have less symmetry than the crystal, so the fit averages the force constants over their domains, and misses the harmonic forces by 2.9%. Heat that the spins carry is left out, and so is their scattering of phonons. That scattering would lower the lattice's part, above all where the spins are disordered. In our test at 300 K, MnF₂, MnO and MnTe, and NiO and Fe₂O₃ with a U, came out at 0.7 to 1.4 times their measured conductivities, but Cr₂O₃ at 3.4 times.", "The conductivity would be 52% higher without four-phonon scattering, and 2% lower in the relaxation-time approximation.", "Our own correction for the longest sound waves, which phono3py's mesh samples poorly, gives 10% of the conductivity.", "The grains' walls are taken to scatter every phonon. The conductivity in grains includes 0.23 W/(m K) of tunnelling, which was calculated again with the walls' scattering added to the modes' widths. The values by axis within one grain include tunnelling.", "Tunnelling isn't calculated again for the mean values without four-phonon scattering and with one isotope of each element, but is held at 0.22 W/(m K).", "By the fitted force constants, the lowest optical mode at Γ is 91 cm⁻¹, moving the atoms mostly along b, with 99% of its kinetic energy on Cl; and the lowest mode of the waves that double the cell, at q = (0, 0, 1/2), is 26 cm⁻¹, moving the atoms mostly along b, with 56% of its kinetic energy on V, 26% on Cl and 18% on O. Under 40 cm⁻¹ the fit can be off by tens of cm⁻¹, and can hide a weak instability. A mode can be low because its atoms are heavy, so these shares needn't show which atom is held most loosely.", "A separate calculation of its harmonic spectrum, by frozen waves, found no imaginary mode at its own wavevectors.", "The remaining notes are on the crystal's structure and ground state.", "In its magnetic order, a distortion strains the crystal by up to 0.3%, which is averaged out in the structure that is given."]}, "run_times": {"this_property": ["Drawing of randomly displaced supercells: 2 s on 4 vCPUs (AMD EPYC).", "r²SCAN+U+rVV10 single point, 80 runs (spin-polarised): from 22 s (36 atoms, 12 k-points) to 85 s (60 atoms, 18 k-points) on 16 vCPUs, summing to 50 min.", "PBEsol+U single point, 4 runs (12 atoms, spin-polarised): from 7 s (36 k-points, light settings) to 10 s (63 k-points) on 4 vCPUs (AMD EPYC), summing to 33 s.", "PBEsol+U search for the lowest filling of the orbitals, 2 runs (12 atoms, 12 k-points, spin-polarised, light settings): 4 to 17 s each on 4 vCPUs (AMD EPYC).", "PBEsol+U relaxation, 3 runs (12 atoms, spin-polarised): from 7 s (48 k-points, 2 steps) to 14 s (192 k-points, 2 steps) on 16 vCPUs (AMD EPYC), summing to 35 s.", "PBEsol+U single point with band energies, 2 runs (12 atoms, 192 k-points, spin-polarised): 11 s (bands at 50 k-points) and 16 s (bands at 124 k-points) on 16 vCPUs (AMD EPYC).", "PBEsol+U DFPT permittivity and Born charges with their ground state (12 atoms, 72 k-points, further k-points of its own for the field's response, spin-polarised): 29 s on 16 vCPUs (AMD EPYC).", "phono3py and FourPhonon, phonon Boltzmann transport with three-phonon scattering and randomly sampled four-phonon processes, after a fit of force constants to given forces (6 atoms, 1,995 three-phonon q-points): 3.3 min on 16 vCPUs (Intel Xeon).", "Together these used 15 vCPU-hours."]}}